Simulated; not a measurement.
{"formula": "Y2CrIr3", "space_group": "R-3m", "property": "relaxed structure and formation energy", "method": {"name": "r²SCAN", "program": "dft", "known_error": "On magnetic metals in our tests, it missed measured formation enthalpies by 0.08 eV per atom and volumes by 2% on average. Its competing phases and elements may have used one too. Put on one zero, their energies agreed within 0.13 meV per atom in nine of ten, but about one magnetic run in fifty ended in another state."}, "notes": ["A learned potential took the relaxation's first steps, and DFT finished it. No distortion of lower symmetry was looked for, except any that an order of spins or orbitals brings, so the crystal may be unstable against one.", "The values with spin–orbit coupling rest on a further run, with no atom moved and the spins started along c. All the others leave it out.", "The hull is built from a list of measured and predicted phases of these elements, in the same method. Most of those were relaxed by a learned potential and then loosely by DFT, which in a few left the potential's cell as it was.", "In our tests the cohesive energies of 22 transition metals missed by 0.4 eV per atom on average, and a compound carries its elements' errors in proportion.", "The states at the Fermi level are averaged over about 0.1 eV.", "Our list of phases has no other structure of this formula, so none was compared.", "r²SCAN puts the magnetic metals Cr, Fe and Co too low in energy beside many of their compounds, so one that has been made can seem unstable, most of all where that element is among its competing phases. In our tests, the formation energies of CoSb, Co₂P, Zr₂Co, HfCo₂, FeGe, FeSi and Cr₃Si lay about 0.1 to 0.2 eV per atom above measured ones, but those of Pt's alloys with Cr or Fe (CrPt₃, FePt, FePt₃ and Fe₃Pt) lay about as far below.", "r²SCAN can give a metal moments that are too large, or that the real one lacks, and can choose the wrong order."], "structure": {"cell": {"a": 5.49, "c": 12.206}, "sites": [["Y", "6c", 0, 0, 0.3737], ["Cr", "3a", 0, 0, 0], ["Ir", "9d", 0.5, 0, 0.5]], "relaxed_in": "r²SCAN", "before_relaxation": {"source": "a guess, made by putting other elements into another crystal's structure, and relaxing or resizing it with learned potentials", "space_group": "R-3m", "cell": {"a": 5.496, "c": 12.266}, "sites": [["Y", "6c", 0, 0, 0.3743], ["Cr", "3a", 0, 0, 0], ["Ir", "9d", 0.5, 0, 0.5]]}}, "values": {"formation_energy_eV_per_atom": -0.741, "energy_above_hull_meV_per_atom": 0, "cohesive_energy_eV_per_atom": 6.26, "band_gap_eV": 0.0, "states_at_fermi_level_per_eV_per_atom": 0.63, "unenhanced_sommerfeld_coefficient_mJ_per_K2_per_mol_of_atoms": 1.48, "density_g_per_cm3": 12.61, "volume_Å3_per_atom": 17.7, "magnetic_order": "antiferromagnetic", "kind_of_order_is_decided_in_this_method": true, "net_moment_μB_per_formula_unit": 0.0, "formation_energy_with_spin_orbit_eV_per_atom": -0.743, "band_gap_with_spin_orbit_eV": 0.0, "states_at_fermi_level_with_spin_orbit_per_eV_per_atom": 0.67, "dimensions_of_bonding": 3, "is_polar": false, "nearest_neighbours_Å": {"Cr–Ir": 2.58, "Y–Ir": 2.98}, "neighbours": {"Y": "9 Ir (3 at 2.98 and 6 at 3.15 Å), 4 Y (1 at 3.08 and 3 at 3.32 Å) and 3 Cr at 3.21 Å", "Cr": "6 Ir at 2.58 Å and 6 Y at 3.21 Å [icosahedron]", "Ir": "2 Cr at 2.58 Å, 4 Ir at 2.75 Å and 6 Y (2 at 2.98 and 4 at 3.15 Å) [icosahedron]"}, "lowest_mixture_of_other_formulas": [{"formula": "YIr2", "space_group": "Fd-3m", "share_of_atoms": 0.6, "formation_energy_eV_per_atom": -0.872, "structure_is_from": "the Materials Project"}, {"formula": "Y4Ir3", "space_group": "R-3m", "share_of_atoms": 0.233, "formation_energy_eV_per_atom": -0.859, "structure_is_from": "Alexandria"}, {"formula": "Cr", "share_of_atoms": 0.167}], "energy_above_that_mixture_meV_per_atom": -17}, "notes_on_the_results": {"notes": ["The formation energy is relative to hcp Y (ferromagnetic in r²SCAN, unlike the real metal; the moments lower it by about 40 meV per atom), antiferromagnetic bcc Cr and fcc Ir.", "The relaxed crystal is itself among the listed phases, one built by analogy with a form of Y₂NiIr₃."]}, "run_times": {"relaxation_and_ground_state": ["The learned potential PET-OMat, first guess at the structure, which DFT may not use (6 atoms): 8 s on 4 vCPUs (Intel Xeon).", "r²SCAN single point, 7 runs: from 6 s (6 atoms, 484 k-points, light settings) to 23 s (6 atoms, 1,024 k-points, spin-polarised) on 4 vCPUs (AMD EPYC), summing to 95 s.", "r²SCAN single point, 3 runs (12 atoms, spin-polarised): from 13 s (224 k-points, light settings) to 16 s (256 k-points, light settings) on 16 vCPUs (AMD EPYC), summing to 44 s.", "r²SCAN relaxation, 2 runs (spin-polarised, 5 steps): 10 s (6 atoms, 7×7×7 k-mesh) and 15 s (12 atoms, 196 k-points) on 16 vCPUs (AMD EPYC).", "r²SCAN single point with band energies (12 atoms, 500 k-points, bands at 150 k-points, spin-polarised): 28 s on 16 vCPUs (AMD EPYC).", "r²SCAN single point with density of states (12 atoms, 108 k-points, 864-point k-mesh for the density of states, spin-polarised): 12 s on 16 vCPUs (AMD EPYC).", "r²SCAN+SOC single point with density of states (12 atoms, 108 k-points, 864-point k-mesh for the density of states): 2.4 min on 16 vCPUs (AMD EPYC).", "Together these used 74 vCPU-minutes."]}}